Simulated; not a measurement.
{"material": "amorphous SiO₂/largely crystalline HfO₂ with an oxide layer of 50% Al and 50% Tc", "family": "dipole layers between amorphous silica and largely crystalline hafnia", "design": {"dopant": "Tc", "codopant": "Al", "share": 50}, "added_cations_1e14_per_cm2": {"Al": 3.63, "Tc": 3.63}, "method": "Learned potentials made this structure. NEP89 quenched the two films, and PET-MAD relaxed them, and then, with every mass set to 25 u, melted the middle of the stack at 5000 K, held it at 3200 K for 4.5 ps, cooled it to 1400 K in 9 ps and then to 100 K, and relaxed it. r²SCAN at 500 eV (PAW, Γ point, dipole correction) then relaxed it for up to 12 steps, towards 0.12 eV/Å. Atoms tagged 0 stayed where the potentials put them, and those tagged 2 moved as one body. The undoped stacks' and crystalline oxides' values were calculated beforehand in the DFT code, with the same PAW files. A threshold shift is the vacuum step of a blank, which is the same stack with a layer of HfO₂, less this stack's. In trials with Tc alone, no chain of bonds joined the silica to the hafnia in 8 of 11 cells. The shift of such a cell is that of two separate faces with the oxide between them, and not of a bonded gate stack.", "check_against_measurements": "This method missed its check: for six elements, differences between mean shifts were 0.32 V off, where 0.25 was allowed and predicting no change gives 0.44. That supports a large change's direction, and not its size. The other quantities are unchecked. Measured with Al alone, in other stacks: +40 mV for each 10¹⁴/cm² (Suarez-Segovia et al., IEEE Electron Device Letters), and +0.12 V for 0.56 nm of its oxide (Zheng et al., IEEE Transactions on Electron Devices, 2022). No measured shift was compared for Tc.", "limits": "There is no silicon channel, gate metal or fixed charge, and the layer was put at the interface by hand. The potentials have no explicit long-range electrostatics. PET-MAD's energies favour large dipoles more than r²SCAN's do, so it probably exaggerates differences between layers. The slab's free faces can set its gap. The melt's height is fixed by an assumed volume for each oxide, which the added thickness mostly repeats.", "note": "This is one small glass. Its step scatters from glass to glass by 0.6 to 1.2 V, depending on the layer, so only the mean of many is a prediction. A state's shares are as the DFT code divides it among the atoms, and another division would give other shares.", "zero_of_the_shifts": "The blank only adds HfO₂ to HfO₂, which should shift nothing, yet its vacuum step lies 0.26 ± 0.05 V from that of the stack with no layer, for an unknown cause. So the zero of these shifts is unsure by about that much, and those from the blank were mostly more negative than the measured ones.", "r2SCAN": {"vacuum_step_hafnia_less_silica_eV": -2.76, "slab_gap_eV": 1.134, "highest_filled_state_shares": {"O": 0.96, "Si": 0.03, "Hf": 0.0, "Tc": 0.0, "Al": 0.01}, "lowest_empty_state_shares": {"O": 0.49, "Si": 0.0, "Hf": 0.02, "Tc": 0.48, "Al": 0.0}, "threshold_shift_V": 1.669, "largest_force_left_eV_per_angstrom": 0.542, "dopants": {"Al": {"effective_coordination_number": 4.35, "oxygen_bond_angstrom": 1.788, "share_of_its_oxygens_on_Si": 0.12, "share_of_its_oxygens_on_Hf": 0.65}, "Tc": {"effective_coordination_number": 4.0, "oxygen_bond_angstrom": 1.724, "share_of_its_oxygens_on_Si": 0.0, "share_of_its_oxygens_on_Hf": 0.35}}, "Si_O_Si_bridges": 47, "oxygens_on_one_Si": 2, "O_O_bonds": 0}, "structure_from_the_learned_potentials": {"cell_angstrom": [10.5, 10.5, 31.0], "elements": "O O O Si O O Si Si O O O O O O Si O O Si Si O O O Si O O Si Si Si Si O O O Si Si O O O O O O O O O Si O Si O O O O O O Si Si Si O Si O Si O Si O O Si O Si Si O O O O O O O Hf Hf O O O Hf O O O Hf O Hf Hf O O O O Hf O Hf O O Hf O Hf O Hf O O Hf O Hf O O O O O O Hf O O O O Hf Hf Hf O O O O O Hf O Hf O O O Hf Hf Hf O O Hf O Hf O O O O O O O O Tc O O Tc O O Tc O O O O Al O Al O O O Al O Tc O O Al O O", "tags": "0101010001001100011110011111000000101000011100110011001110000000111100112121111221111222211111112111122221221222211122112221111212112112212211211111111111111111111111111111", "positions_angstrom": [[1.491, 1.993, 8.969], [2.183, 4.183, 10.469], [9.067, 2.102, 5.463], [4.792, 9.04, 11.63], [9.126, 8.83, 7.621], [2.568, 6.016, 12.309], [10.117, 4.784, 8.345], [3.852, 3.66, 6.632], [1.049, 8.034, 7.687], [5.119, 8.004, 10.44], [8.272, 7.332, 5.62], [5.706, 0.946, 8.19], [7.406, 2.179, 9.851], [0.286, 10.148, 9.148], [5.2, 6.271, 7.246], [8.322, 10.027, 5.425], [3.523, 3.583, 8.192], [0.69, 0.974, 9.95], [1.994, 4.518, 12.064], [0.398, 4.514, 12.355], [8.794, 8.957, 11.894], [2.605, 4.09, 5.72], [10.39, 8.672, 8.623], [1.714, 0.606, 11.152], [9.119, 6.332, 11.843], [8.44, 2.159, 11.106], [7.564, 9.964, 11.583], [9.591, 4.819, 11.488], [1.323, 4.971, 6.094], [8.034, 4.657, 5.817], [4.728, 7.453, 6.241], [4.507, 6.543, 8.694], [7.152, 0.854, 8.941], [3.943, 8.838, 6.536], [2.532, 7.683, 10.212], [4.949, 4.838, 6.542], [9.978, 4.747, 9.915], [9.481, 3.463, 7.641], [6.614, 1.457, 5.744], [8.233, 0.871, 7.722], [0.058, 4.29, 5.355], [7.334, 10.089, 9.953], [3.729, 0.978, 12.819], [3.902, 7.863, 9.355], [1.112, 4.947, 7.722], [1.286, 8.006, 6.075], [9.907, 1.723, 10.572], [3.723, 2.177, 10.378], [4.82, 10.1, 6.11], [6.773, 6.34, 7.508], [8.497, 3.642, 11.766], [10.021, 7.754, 9.878], [9.26, 3.594, 6.024], [5.319, 1.043, 6.6], [2.704, 3.026, 9.456], [3.541, 8.436, 12.524], [3.314, 0.913, 11.293], [9.29, 6.03, 7.705], [9.034, 8.709, 5.996], [0.013, 8.662, 5.347], [8.076, 6.075, 6.624], [2.578, 8.879, 5.686], [1.52, 6.485, 5.597], [8.101, 0.973, 6.099], [6.204, 9.439, 12.32], [2.341, 7.537, 11.832], [9.812, 7.767, 11.483], [0.792, 7.957, 12.161], [3.565, 8.89, 8.116], [4.25, 2.17, 6.204], [4.19, 10.213, 10.691], [7.927, 0.97, 12.104], [6.911, 5.366, 24.947], [2.242, 3.582, 21.638], [4.199, 5.604, 25.047], [4.368, 9.607, 21.302], [7.656, 4.045, 21.883], [4.926, 9.316, 17.578], [3.809, 6.551, 19.873], [4.316, 1.701, 25.086], [8.223, 0.252, 25.089], [10.376, 9.549, 15.843], [5.317, 3.479, 21.529], [1.689, 7.101, 19.716], [7.673, 2.199, 14.73], [6.981, 7.294, 24.26], [1.417, 3.56, 23.478], [5.278, 7.316, 25.48], [10.497, 3.484, 25.066], [2.77, 3.752, 19.223], [10.038, 3.444, 21.073], [3.816, 2.703, 20.586], [0.319, 2.002, 15.811], [9.812, 8.681, 21.427], [8.4, 1.29, 22.734], [0.398, 8.68, 19.404], [9.574, 9.074, 24.882], [5.524, 1.958, 19.377], [6.995, 0.337, 19.58], [4.405, 6.701, 16.703], [9.736, 1.456, 21.147], [8.04, 8.052, 25.653], [8.326, 6.176, 23.116], [9.19, 5.103, 24.641], [5.706, 1.95, 23.653], [1.711, 0.015, 19.547], [2.73, 2.11, 24.005], [4.91, 5.391, 23.232], [0.388, 1.812, 22.964], [2.345, 5.016, 24.484], [2.994, 10.493, 25.246], [8.498, 9.007, 23.172], [6.401, 3.872, 23.499], [9.512, 4.476, 15.92], [3.27, 9.394, 22.944], [2.822, 0.773, 17.903], [10.273, 6.763, 25.126], [4.189, 8.93, 24.716], [9.259, 5.285, 21.341], [9.549, 9.17, 17.6], [4.647, 3.651, 25.561], [5.507, 0.011, 25.207], [8.034, 3.291, 24.545], [0.669, 10.266, 21.571], [5.606, 8.612, 20.011], [6.776, 3.561, 20.06], [2.07, 6.278, 17.986], [9.401, 1.795, 24.423], [3.786, 3.569, 16.728], [0.222, 0.346, 25.034], [8.259, 4.885, 19.462], [1.372, 0.252, 16.252], [6.843, 0.111, 23.581], [3.652, 5.069, 17.933], [8.758, 10.137, 20.508], [2.892, 7.344, 24.942], [1.703, 0.214, 23.513], [0.973, 1.814, 20.026], [1.309, 6.821, 23.735], [5.814, 8.765, 23.313], [6.734, 6.981, 18.457], [0.084, 5.136, 23.06], [0.851, 8.79, 23.849], [6.102, 0.167, 21.502], [9.343, 7.237, 17.594], [5.099, 2.974, 14.202], [2.934, 1.41, 15.37], [9.88, 3.117, 16.818], [2.904, 8.896, 20.052], [0.382, 0.225, 18.0], [5.601, 6.776, 19.816], [8.422, 2.403, 17.316], [2.625, 3.505, 13.1], [4.288, 8.414, 16.31], [6.608, 4.216, 16.22], [3.327, 0.787, 20.916], [2.648, 9.018, 16.061], [5.209, 8.738, 14.956], [3.786, 1.843, 16.887], [5.43, 4.856, 19.044], [1.06, 3.684, 20.036], [8.867, 7.173, 20.451], [6.295, 6.307, 21.244], [0.594, 5.447, 20.157], [8.435, 6.499, 18.808], [0.932, 7.367, 21.786], [6.28, 2.749, 15.471], [5.555, 1.505, 16.531], [0.288, 3.608, 18.204], [3.448, 2.257, 13.908], [7.785, 9.969, 17.993], [8.074, 1.976, 19.938]]}, "structure_after_r2SCAN": {"cell_angstrom": [10.5, 10.5, 31.0], "elements": "O O O Si O O Si Si O O O O O O Si O O Si Si O O O Si O O Si Si Si Si O O O Si Si O O O O O O O O O Si O Si O O O O O O Si Si Si O Si O Si O Si O O Si O Si Si O O O O O O O Hf Hf O O O Hf O O O Hf O Hf Hf O O O O Hf O Hf O O Hf O Hf O Hf O O Hf O Hf O O O O O O Hf O O O O Hf Hf Hf O O O O O Hf O Hf O O O Hf Hf Hf O O Hf O Hf O O O O O O O O Tc O O Tc O O Tc O O O O Al O Al O O O Al O Tc O O Al O O", "tags": "0101010001001100011110011111000000101000011100110011001110000000111100112121111221111222211111112111122221221222211122112221111212112112212211211111111111111111111111111111", "positions_angstrom": [[1.491, 1.993, 8.969], [2.194, 4.282, 10.401], [9.067, 2.102, 5.463], [4.807, 9.098, 11.642], [9.126, 8.83, 7.621], [2.502, 6.149, 12.256], [10.117, 4.784, 8.345], [3.852, 3.66, 6.632], [1.049, 8.034, 7.687], [5.096, 8.103, 10.413], [8.272, 7.332, 5.62], [5.706, 0.946, 8.19], [7.42, 2.176, 9.864], [0.3, 10.134, 9.18], [5.2, 6.271, 7.246], [8.322, 10.027, 5.425], [3.523, 3.583, 8.192], [0.708, 0.968, 9.963], [2.066, 4.621, 11.994], [0.487, 4.419, 12.347], [8.775, 8.935, 11.899], [2.605, 4.09, 5.72], [10.39, 8.672, 8.623], [1.728, 0.619, 11.182], [9.243, 6.309, 11.894], [8.459, 2.152, 11.115], [7.568, 9.966, 11.592], [9.667, 4.787, 11.502], [1.323, 4.971, 6.094], [8.034, 4.657, 5.817], [4.728, 7.453, 6.241], [4.507, 6.543, 8.694], [7.152, 0.854, 8.941], [3.943, 8.838, 6.536], [2.526, 7.78, 10.2], [4.949, 4.838, 6.542], [9.993, 4.732, 9.921], [9.481, 3.463, 7.641], [6.614, 1.457, 5.744], [8.233, 0.871, 7.722], [0.058, 4.29, 5.355], [7.33, 10.095, 9.967], [3.607, 1.144, 12.981], [3.896, 7.869, 9.337], [1.112, 4.947, 7.722], [1.286, 8.006, 6.075], [9.922, 1.71, 10.59], [3.67, 2.266, 10.475], [4.82, 10.1, 6.11], [6.773, 6.34, 7.508], [8.544, 3.632, 11.798], [10.015, 7.746, 9.878], [9.26, 3.594, 6.024], [5.319, 1.043, 6.6], [2.69, 3.055, 9.454], [3.542, 8.516, 12.525], [3.293, 1.011, 11.417], [9.29, 6.03, 7.705], [9.034, 8.709, 5.996], [0.013, 8.662, 5.347], [8.076, 6.075, 6.624], [2.578, 8.879, 5.686], [1.52, 6.485, 5.597], [8.101, 0.973, 6.099], [6.227, 9.421, 12.351], [2.318, 7.67, 11.812], [9.827, 7.781, 11.482], [0.784, 8.104, 12.153], [3.565, 8.89, 8.116], [4.25, 2.17, 6.204], [4.274, 10.383, 10.843], [7.936, 0.97, 12.124], [7.511, 6.751, 25.253], [2.839, 4.943, 21.933], [4.799, 6.988, 25.352], [4.927, 11.002, 21.6], [8.271, 5.402, 22.197], [5.513, 10.588, 17.793], [4.381, 7.892, 20.411], [4.915, 3.086, 25.392], [8.823, 1.637, 25.394], [10.807, 10.909, 16.138], [5.896, 4.868, 21.828], [2.274, 8.463, 20.009], [8.252, 2.609, 14.819], [7.58, 8.679, 24.566], [2.017, 4.944, 23.783], [5.877, 8.701, 25.785], [11.097, 4.868, 25.372], [3.348, 5.133, 19.498], [10.656, 4.838, 21.39], [4.399, 4.104, 20.866], [0.936, 3.392, 16.142], [10.43, 10.085, 21.71], [8.994, 2.671, 23.039], [0.979, 10.039, 19.725], [10.173, 10.459, 25.188], [6.153, 3.364, 19.682], [7.618, 1.804, 19.894], [4.994, 7.99, 16.913], [10.35, 2.858, 21.457], [8.639, 9.437, 25.959], [8.926, 7.561, 23.421], [9.789, 6.488, 24.946], [6.306, 3.335, 23.959], [2.306, 1.4, 19.789], [3.329, 3.495, 24.31], [5.509, 6.775, 23.538], [0.988, 3.2, 23.275], [2.945, 6.401, 24.789], [3.594, 11.877, 25.552], [9.098, 10.392, 23.477], [7.001, 5.257, 23.804], [10.357, 5.992, 16.099], [3.867, 10.788, 23.243], [3.366, 2.152, 18.135], [10.872, 8.148, 25.432], [4.788, 10.315, 25.022], [9.86, 6.67, 21.661], [10.042, 10.546, 17.917], [5.246, 5.036, 25.867], [6.107, 1.396, 25.512], [8.634, 4.675, 24.851], [1.281, 11.661, 21.877], [6.141, 9.862, 20.366], [7.368, 4.966, 20.375], [2.727, 7.642, 18.304], [10.0, 3.18, 24.729], [4.167, 4.838, 16.886], [0.821, 1.731, 25.339], [8.842, 6.264, 19.769], [1.839, 1.54, 16.516], [7.443, 1.495, 23.886], [4.194, 6.324, 18.089], [9.378, 11.55, 20.792], [3.492, 8.729, 25.248], [2.302, 1.599, 23.819], [1.564, 3.19, 20.29], [1.909, 8.206, 24.04], [6.414, 10.15, 23.619], [7.267, 8.269, 18.784], [0.683, 6.522, 23.369], [1.451, 10.175, 24.155], [6.693, 1.497, 21.757], [9.864, 8.615, 17.913], [5.63, 3.084, 13.883], [3.49, 2.4, 15.53], [10.514, 4.619, 17.029], [3.514, 10.279, 20.313], [0.925, 1.544, 18.295], [6.125, 8.083, 20.132], [8.97, 4.027, 17.393], [2.933, 3.782, 13.015], [4.733, 9.707, 16.592], [7.09, 5.04, 15.272], [3.925, 2.179, 21.2], [3.052, 10.222, 16.622], [5.405, 10.129, 15.123], [4.281, 3.118, 16.966], [5.921, 6.217, 19.283], [1.648, 5.062, 20.316], [9.448, 8.561, 20.771], [6.925, 7.53, 21.483], [1.184, 6.827, 20.447], [9.001, 7.882, 19.152], [1.534, 8.745, 22.087], [6.817, 3.386, 15.148], [6.036, 2.76, 16.627], [0.842, 5.009, 18.498], [3.849, 2.62, 13.813], [8.288, 11.362, 18.307], [8.706, 3.42, 20.224]]}, "run_times": ["melt and quench of 2 cells with the learned potential PET-MAD, 64 runs (172 atoms): 3,551 to 6,414 s each on 4 vCPUs (AMD EPYC, Intel Xeon).", "r²SCAN relaxation, 128 runs (172 atoms): 168 to 1,793 s each on 16 vCPUs (AMD EPYC, Intel Xeon).", "HSE06 single point, 2 runs (172 atoms): 1,101 to 1,253 s each on 16 vCPUs (AMD EPYC, Intel Xeon)."]}